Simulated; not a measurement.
{"formula": "Cu2AgZn", "space_group": "Cmcm", "property": "electric field gradients and quadrupole couplings", "method": {"name": "r²SCAN", "program": "dft", "known_error": "In our tests on 74 crystals, 83 quadrupole couplings of various elements lay typically 10% from the measured ones, and within 25% four times in five, though small ones can be far off."}, "notes": ["The gradients are for atoms at rest. Vzz is the tensor's principal value of largest size. A coupling is the size of eQVzz/h, for the isotope's tabulated quadrupole moment Q (Stone, IAEA, INDC(NDS)-0833, 2021)."], "caution": "Some of these results are doubtful; see the notes after them.", "values": {"sites": {"Cu": {"Vzz_1e21_V_per_m2": 0.91, "asymmetry": 0.6, "Vzz_axis": "towards a neighbouring Zn", "isotope": "63Cu", "quadrupole_coupling_size_MHz": 4.84, "highest_NQR_line_MHz": 2.56}, "Ag": {"Vzz_1e21_V_per_m2": -1.87, "asymmetry": 0.21}, "Zn": {"Vzz_1e21_V_per_m2": 0.6, "asymmetry": 0.71, "isotope": "67Zn", "quadrupole_coupling_size_MHz": 1.78, "highest_NQR_line_MHz": 0.494}}}, "structure": {"cell": {"a": 5.327, "b": 9.338, "c": 4.317}, "sites": [["Cu", "8g", 0.2448, 0.0783, 0.25], ["Ag", "4c", 0, 0.3311, 0.25], ["Zn", "4c", 0, 0.8413, 0.25]], "relaxed_in": "r²SCAN", "starting_structure": "a calculated one from the Open Quantum Materials Database"}, "ground_state": {"method": "r²SCAN", "program": "dft", "energy_above_hull_meV_per_atom": 73, "magnetic_order": "none"}, "notes_on_the_results": {"notes": ["At Cu, a coarser mesh of k-points changes the gradient by 7%.", "By Löwdin's projections, Cu's d orbitals hold 9.83 electrons, and dxy + dx²−y² − (dxz + dyz)/2 − dz² is 0.00, with z along the axis of Vzz. These counts move charge from anions to cations, so they compare only between sites with like neighbours, and to about 0.03 electron. A positive imbalance makes Vzz more positive, but uneven p orbitals, which aren't counted, often outweigh it.", "At Ag and Zn, a coarser mesh of k-points may change the gradient by up to a quarter, or by 0.04 × 10²¹ V/m² where it is small."]}, "run_times": {"this_property": ["r²SCAN single point with electric field gradients, 2 runs (8 atoms): 16 s (1,728 k-points) and 28 s (4,096 k-points) on 16 vCPUs (Intel Xeon).", "r²SCAN single point (8 atoms, 864 k-points): 76 s on 4 vCPUs (Intel Xeon).", "Together these used 17 vCPU-minutes."]}}